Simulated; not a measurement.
{"formula": "SrCrTi(PO4)3", "space_group": "R3c", "property": "relaxed structure and formation energy", "method": {"name": "r²SCAN+U (U = 1 eV on Cr and 1.4 eV on Ti)", "program": "dft", "known_error": "On oxides and halides with a U in our tests, it missed measured formation enthalpies by 0.03 eV per atom and volumes by 1% on average. Its competing phases and elements may have used any of our builds. Put on one zero, their energies agreed within 0.13 meV per atom in nine of ten, but about one magnetic run in fifty ended in another state."}, "notes": ["A learned potential took the relaxation's first steps, and DFT finished it. No distortion of lower symmetry was looked for, except any that an order of spins or orbitals brings, so the crystal may be unstable against one.", "The hull is built from a list of measured and predicted phases of these elements, in the same method. Most of those were relaxed by a learned potential and then loosely by DFT, which in a few left the potential's cell as it was.", "The energies of the metals with a U, and of O₂, F₂ and Cl₂, each have a shift that is fitted to measured formation enthalpies.", "A label such as O1 counts that element's sites, in the structure's order.", "Our list of phases has no other structure of this formula, so none was compared.", "In our tests on oxides, the gap in r²SCAN with a U missed measured ones by 0.5 eV on average, and was about as often too wide as too narrow.", "r²SCAN+U can choose the wrong magnetic order, or give one to a crystal that really has none."], "values": {"formation_energy_eV_per_atom": -2.838, "energy_above_hull_meV_per_atom": 2, "band_gap_eV": 2.59, "gap_is_direct": false, "least_direct_gap_eV": 2.62, "density_g_per_cm3": 3.35, "volume_Å3_per_atom": 12.99, "magnetic_order": "antiferromagnetic", "kind_of_order_is_decided_in_this_method": true, "net_moment_μB_per_formula_unit": 0.0, "dimensions_of_bonding": 3, "is_polar": true, "nearest_neighbours_Å": {"P–O": 1.51, "Ti–O": 1.9, "Cr–O": 1.94, "Sr–O": 2.53}, "neighbours": {"Sr": "12 O (6 at 2.53 to 2.58 and 6 at 3.44 to 3.52 Å), 1 Cr at 3.31 Å and 1 Ti at 3.40 Å [6 more O at 4.14 to 4.19 Å]", "Cr": "6 O (3 at 1.94 and 3 at 2.00 Å) [CrO₆ octahedron, angles 83 to 94°]", "Ti": "6 O (3 at 1.90 and 3 at 2.00 Å) [TiO₆ octahedron, angles 82 to 93°]", "P": "4 O (1 at 1.51, 1 at 1.53 and 2 at 1.55 Å)", "O1": "1 P at 1.55 Å, 1 Ti at 2.00 Å (P–O–Ti 144°) and 1 Sr at 2.58 Å", "O2": "1 P at 1.51 Å, 1 Cr at 1.94 Å (P–O–Cr 149°) and 1 Sr at 3.44 Å", "O3": "1 P at 1.55 Å and 1 Ti at 1.90 Å (P–O–Ti 152°)", "O4": "1 P at 1.53 Å, 1 Cr at 2.00 Å (P–O–Cr 147°) and 1 Sr at 2.53 Å"}, "shortest_distances_of_other_pairs_Å": {"Sr–P": 3.54}, "lowest_mixture_of_other_formulas": [{"formula": "SrTi(PO4)2", "space_group": "C2/c", "share_of_atoms": 0.667, "formation_energy_eV_per_atom": -3.024, "structure_is_from": "the Materials Project"}, {"formula": "CrPO4", "space_group": "Imma", "share_of_atoms": 0.333, "formation_energy_eV_per_atom": -2.47, "structure_is_from": "the Materials Project"}], "energy_above_that_mixture_meV_per_atom": 2}, "structure": {"cell": {"a": 8.474, "c": 22.562}, "sites": [["Sr", "6a", 0, 0, 0.0002], ["Cr", "6a", 0, 0, 0.1467], ["Ti", "6a", 0, 0, 0.3496], ["P", "18b", 0.0012, 0.2869, 0.2477], ["O", "18b", 0.0343, 0.1936, 0.9076], ["O", "18b", 0.0394, 0.2102, 0.1925], ["O", "18b", 0.1632, 0.464, 0.9707], ["O", "18b", 0.164, 0.4778, 0.2561]], "relaxed_in": "r²SCAN+U (U = 1 eV on Cr and 1.4 eV on Ti)", "before_relaxation": {"source": "a guess, made by putting other elements into a known structure and scaling its cell", "space_group": "R3c", "cell": {"a": 8.582, "c": 22.785}, "sites": [["Sr", "6a", 0, 0, 0], ["Cr", "6a", 0, 0, 0.148], ["Ti", "6a", 0, 0, 0.349], ["P", "18b", 0.0016, 0.2872, 0.2478], ["O", "18b", 0.0296, 0.1925, 0.9074], ["O", "18b", 0.0375, 0.2093, 0.193], ["O", "18b", 0.1652, 0.4644, 0.9702], ["O", "18b", 0.1667, 0.4748, 0.2561]]}}, "notes_on_the_results": {"notes": ["Through its 12 O, Sr shares faces with 1 Cr and 1 Ti, edges with 6 P, and corners with 3 Cr and 3 Ti. Through its 6 O, Cr shares a face with 1 Sr, and corners with 3 Sr and 6 P. Through its 6 O, Ti shares a face with 1 Sr, and corners with 3 Sr and 6 P. Through its 4 O, P shares edges with 2 Sr, and corners with 2 Cr and 2 Ti.", "The formation energy is relative to fcc Sr (ferromagnetic in r²SCAN, unlike the real metal; the moments lower that metal by about 8 meV per Sr atom), Cr's fitted energy, Ti's fitted energy, black P (measured enthalpies usually start from red P or else from white P, which lies higher) and O₂'s fitted energy.", "Occupations of the d shells' natural orbitals, out of 1 for each spin, with U = 1 eV on Cr and 1.4 eV on Ti: Cr, majority 0.98, 0.97 × 2, 0.27 × 2 and minority 0.22 × 2, 0.09 × 2, 0.08; Ti, 0.27 × 2, 0.17 × 2, 0.15 in both spins.", "The band gap is indirect, from a point near k = (0.33, 0.2, 0.93) to Γ. The least direct gap lies at the zone-boundary point k = (0, 0.5, 1). Here k is in the reciprocal axes of the conventional cell."]}, "run_times": {"relaxation_and_ground_state": ["The learned potential PET-OMat, first guess at the structure, which DFT may not use (36 atoms): 12 s on 4 vCPUs (AMD EPYC).", "r²SCAN+U single point, 2 runs (36 atoms, 25 k-points, spin-polarised): 34 s and 34 s (light settings) on 4 vCPUs (AMD EPYC).", "r²SCAN+U single point, 8 runs (spin-polarised): from 12 s (36 atoms, 25 k-points, light settings) to 47 s (72 atoms, 16 k-points, light settings) on 16 vCPUs (AMD EPYC), summing to 3.9 min.", "r²SCAN+U relaxation (36 atoms, 25 k-points, spin-polarised, 6 steps): 25 s on 16 vCPUs (AMD EPYC).", "r²SCAN+U single point (36 atoms, 25 k-points, light settings): 31 s on 4 vCPUs (AMD EPYC).", "r²SCAN+U single point with band energies, 2 runs (36 atoms, 108 k-points, spin-polarised): 65 s (bands at 45 k-points) and 87 s (bands at 55 k-points) on 16 vCPUs (AMD EPYC).", "Together these used 2.0 vCPU-hours."]}}